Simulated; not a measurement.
{"property": "binding energies and charge levels of a defect pair", "host": "wurtzite GaN", "formula": "GaN", "space_group": "P6_3mc", "defect": "Zn on a site of Ga next to a vacancy of N", "symbol": "Zn_Ga–v_N", "method": "The defects' values and the gaps are calculated by DFT, and not measured. The main ones are the hybrid HSE06's, with r²SCAN's beside them where those were obtained. The program is the DFT code, a plane-wave PAW code, at 420 eV, with one mean-value k-point in each supercell. In every functional the cell is held at r²SCAN's lattice, and the host's sites and the distances between them are r²SCAN's. At each charge r²SCAN relaxed many starts in the small cell (sites, bonds made or broken, spins and random moves), and the best of those in the main cell. HSE06 then relaxed the best few at the charges that might be stable, with further starts where a carrier might settle on one atom. Charged cells have Kumagai and Oba's correction (Phys. Rev. B 89, 195205), by our own code, with the static permittivity. Band edges are the perfect crystal's in the same functional, a hybrid's from a coarse mesh plus r²SCAN's change to a fine one, and they aren't shifted to the measured gap. As a check of the size, r²SCAN's lowest structures were relaxed again in the large cell. There is no spin–orbit coupling, dispersion term or vibrational energy. Each run's spin is collinear and fixed. Open shells with no net spin were tried only on dangling bonds in a covalent crystal, or where some moments had turned over by themselves. Holes on separate anions were mostly tried only with parallel spins, so their net spin is undecided.", "known_error": "Against 60 measured levels of pairs, most of them in Si and none a deep one in an oxide, this method's HSE06 missed by 0.09 eV on average and by at most 0.42, so close levels or spins may be in the wrong order, and 14 of the 60 came out metastable or at or beyond a band's edge. Against 18 measured binding energies HSE06 missed by 0.21 eV on average and by at most 0.74, nearly always binding too strongly. Other functionals' values weren't checked against measurements. Levels in wide-gap oxides and nitrides are probably less sure, since they move with the share of exact exchange. The large cell moved about 95% of r²SCAN's levels and bindings by 0.09 eV or less, though it tends to move a layered host's further. Searching 61 defects again, with three times the random moves, found a lower state in HSE06 for 5 of them, by 0.2 to 0.5 eV, and at 7 of 183 stable charges.", "definitions": "The two parts are nearest neighbours of their kinds of site, and an interstitial lies beside its partner or on an atom beside it. A binding energy is the separate parts' energy less the pair's, so it's positive where they attract. At a fixed charge the parts share it in the cheapest way that their counted states allow, which may leave a hole (h⁺) or an electron (e⁻) to the crystal. At a given Fermi level each has its own stable charge, and electrons come and go at that level. A neutral defect is the lowest of its neutral state and its charged ones with their carriers given to the crystal, at the band's edge or self-trapped. Each charge has the lowest sites, shape and spin that were found for it, so a level may join states on unlike sites. Levels are thermodynamic. Stable charges, structures and unlabelled values are HSE06's. A level at or just beyond an edge is of a localised state, and may lie inside the real gap, above all where HSE06's is too narrow. Another functional's values are for the same charges, from its own valence band, and may lie outside its own gap. They're left out where no such state was obtained in it, or its lowest isn't counted. A state isn't counted if a carrier has over 30% of its weight spread on the far half of the atoms, so shallow, hydrogen-like levels are missing, and such a donor or acceptor shows as charged across the gap. Nor is one in which the host breaks down at an extreme charge, by joining its anions with more holes than the parts bring or by further atoms leaving their sites, though most that have a milder charge's shape do count, as do most pairs with v_O at +2. Such states weren't searched in full. A state's energy is its cell's less the perfect cell's, with its electrons exchanged at the valence band's top and no reservoir for its atoms. Its nearest atoms are in Å from its middle. An atom's moment is the spin in its share of the cell, which can be a neighbour's dangling bond's. A small v is a vacancy.", "notes_with_values_in_HSE06_unless_they_name_another_method": [], "band_gap_eV": {"HSE06": 3.2, "r2SCAN": 2.35}, "binding_energies": {"at_fixed_charge": [{"reaction": "Zn_Ga(-1) + v_N(+3) → Zn_Ga–v_N(+2)", "binding_eV": {"HSE06": 2.07, "r2SCAN": 2.03, "r2SCAN_in_the_large_cell": 2.0}}, {"reaction": "Zn_Ga(-1) + v_N(+1) → Zn_Ga–v_N(0)", "binding_eV": {"HSE06": 1.12, "r2SCAN": 1.1, "r2SCAN_in_the_large_cell": 1.11}}], "by_fermi_level_in_HSE06": [{"fermi_level": "the valence band's top", "reaction": "Zn_Ga(0) + v_N(+3) + e⁻ → Zn_Ga–v_N(+2)", "binding_eV": {"HSE06": 1.73}}, {"fermi_level": "mid-gap", "reaction": "Zn_Ga(-1) + v_N(+1) → Zn_Ga–v_N(0)", "binding_eV": {"HSE06": 1.12}}, {"fermi_level": "the conduction band's bottom", "reaction": "Zn_Ga(-1) + v_N(0) → Zn_Ga–v_N(0) + e⁻", "binding_eV": {"HSE06": 1.01}}], "between_neutral_defects_in_HSE06": {"binding_eV": {"HSE06": 3.87}, "with_their_carriers_in_the_crystal": []}, "further_apart_in_r2SCAN": {"charge": 2, "about": "Some pairings beyond nearest neighbours, on the nearest pair's kinds of site, each relaxed once at its spin, with no search. A negative energy means that it's bound more strongly.", "pairings": [{"sites_apart_Å": 3.23, "energy_above_the_nearest_pair_eV": {"r2SCAN": 0.74}}, {"sites_apart_Å": 3.73, "energy_above_the_nearest_pair_eV": {"r2SCAN": 0.9}}, {"sites_apart_Å": 3.74, "energy_above_the_nearest_pair_eV": {"r2SCAN": 0.93}}, {"sites_apart_Å": 4.54, "energy_above_the_nearest_pair_eV": {"r2SCAN": 0.9}}, {"sites_apart_Å": 4.54, "energy_above_the_nearest_pair_eV": {"r2SCAN": 0.96}}]}}, "stable_charges_in_HSE06": [2, 0], "charge_transition_levels": [{"transition": "(+2/0)", "above_valence_band_eV": {"HSE06": 0.9, "r2SCAN": 0.33, "r2SCAN_in_the_large_cell": 0.32}, "below_conduction_band_in_HSE06_eV": 2.3}], "levels_of_metastable_charges_between": [{"transition": "(+2/+1)", "above_valence_band_eV": {"HSE06": 0.97, "r2SCAN": 0.36}, "below_conduction_band_in_HSE06_eV": 2.23}, {"transition": "(+1/0)", "above_valence_band_eV": {"HSE06": 0.83, "r2SCAN": 0.29}, "below_conduction_band_in_HSE06_eV": 2.37}], "parts_alone": {"Zn_Ga": {"stable_charges_in_HSE06": [0, -1], "charge_transition_levels": [{"transition": "(0/-1)", "above_valence_band_eV": {"HSE06": 0.34, "r2SCAN": 0.2, "r2SCAN_in_the_large_cell": 0.19}, "below_conduction_band_in_HSE06_eV": 2.86}]}, "v_N": {"stable_charges_in_HSE06": [3, 1, 0], "charge_transition_levels": [{"transition": "(+3/+1)", "above_valence_band_eV": {"HSE06": 0.43, "r2SCAN": -0.14, "r2SCAN_in_the_large_cell": -0.13}, "below_conduction_band_in_HSE06_eV": 2.77}, {"transition": "(+1/0)", "above_valence_band_eV": {"HSE06": 3.09, "r2SCAN": 2.42, "r2SCAN_in_the_large_cell": 2.42}, "below_conduction_band_in_HSE06_eV": 0.11}], "levels_of_metastable_charges_between": [{"transition": "(+3/+2)", "above_valence_band_eV": {"HSE06": 0.47, "r2SCAN": -0.13, "r2SCAN_in_the_large_cell": -0.11}, "below_conduction_band_in_HSE06_eV": 2.73}, {"transition": "(+2/+1)", "above_valence_band_eV": {"HSE06": 0.38, "r2SCAN": -0.15, "r2SCAN_in_the_large_cell": -0.14}, "below_conduction_band_in_HSE06_eV": 2.81}], "levels_at_or_just_beyond_an_edge_in_HSE06": [{"transition": "(0/-1)", "above_valence_band_eV": {"HSE06": 3.19, "r2SCAN": 2.61, "r2SCAN_in_the_large_cell": 2.61}, "below_conduction_band_in_HSE06_eV": 0.01}]}}, "states": [{"method": "HSE06", "charge": 2, "stable_for_fermi_levels_eV": [0.0, 0.9], "net_spin_μB": 0, "structure": "One Zn lies 0.36 Å from a 4-fold site of Ga, with 3 N at 1.93 to 1.94 Å. A 4-fold site of N is empty, 2.30 Å from the Zn.", "energy_eV": {"HSE06": 849.989}, "of_which_Kumagai_Oba_correction_eV": 0.486, "nearest_atoms": ["Zn -0.94 0.54 0.38", "N -2.30 -0.59 -0.41", "N -0.63 2.28 -0.41", "N -0.64 0.37 2.29", "Ga 0.93 -2.77 0.40", "Ga 2.87 0.58 0.40", "Ga 0.93 -0.54 -2.83"], "next_state_found": {"method": "HSE06", "higher_by_eV": {"HSE06": 0.11}, "net_spin_μB": 0, "structure": "One Zn lies 0.37 Å from a 4-fold site of Ga, with 3 N at 1.94 Å. A 4-fold site of N is empty, 2.32 Å from the Zn."}}, {"method": "HSE06", "charge": 1, "stable_for_fermi_levels_eV": null, "net_spin_μB": 1, "structure": "One Zn lies on a 4-fold site of Ga, with 3 N at 1.95 to 1.96 Å. A 4-fold site of N is empty, 2.17 Å from the Zn. Its largest moments, in μB, are 0.19 on Ga, 0.19 on Ga and 0.14 on Ga.", "energy_eV": {"HSE06": 850.955}, "of_which_Kumagai_Oba_correction_eV": 0.09}, {"method": "HSE06", "charge": 0, "stable_for_fermi_levels_eV": [0.9, 3.2], "net_spin_μB": 0, "structure": "One Zn lies on a 4-fold site of Ga, with 3 N at 1.97 Å. A 4-fold site of N is empty, 2.07 Å from the Zn.", "energy_eV": {"HSE06": 851.785}, "of_which_Kumagai_Oba_correction_eV": 0, "nearest_atoms": ["Zn 0.00 0.00 -1.03", "Ga -1.55 -0.90 1.67", "Ga 1.55 -0.90 1.67", "Ga 0.00 1.80 1.68", "N -1.65 -0.95 -1.56", "N 1.65 -0.95 -1.56", "N 0.00 1.90 -1.56"]}, {"method": "HSE06", "charge": -1, "stable_for_fermi_levels_eV": null, "net_spin_μB": 1, "structure": "One Zn lies on a 4-fold site of Ga, with 3 N at 1.99 to 2.00 Å. A 4-fold site of N is empty, 1.99 Å from the Zn. Its largest moments, in μB, are 0.28 on Ga, 0.14 on Ga and 0.10 on Ga.", "energy_eV": {"HSE06": 855.397}, "of_which_Kumagai_Oba_correction_eV": 0.219}], "search": {"charges_tried": [-2, -1, 0, 1, 2, 3, 4], "r2SCAN_relaxations_in_the_small_cell": 263, "r2SCAN_relaxations_in_the_main_cell": 28, "HSE06_relaxations": 6}, "host_crystal": {"lattice": "relaxed in r²SCAN", "primitive_cell_Å": ["3.1830 0.0000 0.0000", "-1.5915 2.7566 0.0000", "0.0000 0.0000 5.1833"], "atoms_Å": ["Ga 0.0000 1.8377 0.0001", "Ga 1.5915 0.9189 2.5917", "N 0.0000 1.8377 1.9530", "N 1.5915 0.9189 4.5447"], "static_permittivity_in_r2SCAN_xx_yy_zz": [9.6, 9.6, 10.6], "supercells": {"small": {"atoms": 72, "nearest_image_Å": 9.9}, "main": {"atoms": 156, "nearest_image_Å": 12.6, "matrix": [[3, -1, 1], [-2, -3, 2], [1, -2, -2]], "k_point": [0.23, 0.27, 0.25]}, "large": {"atoms": 312, "nearest_image_Å": 16.4}}}, "run_times": ["search of many r²SCAN relaxations, four at a time, in the small cell, 12 runs (71 to 72 atoms): 382 to 1,011 s each on 16 vCPUs (AMD EPYC).", "r²SCAN relaxation, in the main cell, 34 runs: 49 to 301 s each on 8 vCPUs (AMD EPYC).", "HSE06 band edges, in the primitive cell (4 atoms): 11 s on 32 vCPUs (AMD EPYC).", "r²SCAN band edges, in the primitive cell, 2 runs (4 atoms): 6 to 9 s each on 32 vCPUs (AMD EPYC).", "HSE06 relaxation, in the main cell, 7 runs: 6 to 11 s each on one H100.", "r²SCAN relaxation, in the large cell: 58 s on 32 vCPUs (AMD EPYC).", "r²SCAN relaxation, in the large cell, 2 runs: 6 s each on one H100."]}